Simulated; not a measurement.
{"formula": "CaInF5", "space_group": "C2/c", "property": "point defect", "of": {"defect": "Mg on In's site"}, "method": {"name": "DD-RSH-CAM supercell at one k-point, with the atoms held where r²SCAN left them after a search in PBEsol, and corrected for its size", "program": "VASP 6.6.1, with our DFT code for the band gap and the permittivities, and pydefect 0.10.1 for the correction", "known_error": "Four deep acceptors' levels were 0.4 to 1.2 eV deeper than measured."}, "notes": ["Charges from +1 to −1 were calculated, in a supercell of 70 atoms whose images lie 10.4 Å apart. There, at one mean-value k-point, away from Γ, VASP relaxed eleven defect structures with PBEsol, and then, with r²SCAN, the best at each charge that the defect held. A relaxation stops, often at its first step in the second functional, once it is predicted to gain under 4 meV more in the first or 8 meV in the second, and that gain is counted. One that runs out of steps may have up to 50 meV left. The size correction (after Kumagai and Oba) uses a static permittivity of 4.7 to 9.2 by axis.", "VASP then ran DD-RSH-CAM on four of the defect's structures and on the perfect cell, with the atoms held. Those are the states that were stable in r²SCAN or might become so, and the hybrid hasn't tested any other charge. The valence-band top is the perfect cell's highest level, moved by r²SCAN's step from its k-point to the true top, and the gap of 11.7 eV is DD-RSH-CAM's by our DFT code. DD-RSH-CAM's share of exact exchange falls from 100% at short range to 49% at long range, which is the inverse of the crystal's electronic permittivity, and is half way between at 0.3 Å.", "This Mg has no valence electron left to give once the defect's charge is −1, so at +1 the further holes are on the host's atoms. Only the nearest neighbours are listed, so longer bonds may be left out.", "The remaining notes are on the crystal's structure and ground state.", "The gap of a halide in r²SCAN is typically 25 to 35% too narrow, by our tests."], "caution": "Some of these results are doubtful; see the notes after them.", "values": {"host_band_gap_eV": 11.71, "stable_charges": [1, 0, -1], "further_charges_may_be_stable": true, "transition_levels": [{"charges": "+1/0", "above_valence_band_eV": 3.28, "below_conduction_band_eV": 8.43}, {"charges": "0/-1", "above_valence_band_eV": 4.67, "below_conduction_band_eV": 7.04}]}, "structure": {"cell": {"a": 9.325, "b": 6.735, "c": 7.945, "beta": 115.2}, "sites": [["Ca", "4e", 0, 0.4613, 0.25], ["In", "4a", 0, 0, 0], ["F", "4e", 0, 0.1044, 0.25], ["F", "8f", 0.0122, 0.3052, 0.9661], ["F", "8f", 0.2397, 0.025, 0.6255]], "relaxed_in": "r²SCAN", "starting_structure": "a calculated one, made by putting other elements into a structure from the Materials Project or the Crystallography Open Database and relaxing it with the learned potential PET-OMat"}, "ground_state": {"method": "r²SCAN", "program": "our DFT code", "energy_above_hull_meV_per_atom": 32, "magnetic_order": "none"}, "notes_on_the_results": {"notes": ["As the Fermi level rises through the gap, the defect's charge goes from +1 to 0, then −1. (+1/0) lies 3.28 eV above the valence-band top and 8.43 eV below the conduction-band bottom. (0/−1) lies 4.67 eV above the valence-band top and 7.04 eV below the conduction-band bottom.", "Counting from the valence-band top, the study from r²SCAN's energies, in HSE06's gap of 7.4 eV, has (0/−1) at 3.40 eV. That puts (0/−1) 3.97 eV below HSE06's conduction-band bottom. That study's energy at a charge of 0 isn't plain r²SCAN's, whose self-interaction tends to spread a carrier. The trapped hole's energy is taken from its orbital, as calculated in the same structure without that carrier.", "At a charge of −1, it has 6 F at 1.93 to 2.03 Å, where In had 6 F at 2.03 to 2.11 Å. At a charge of 0, with one unpaired electron and 71% of the atoms' spin on one F, it has 6 F at 1.86 to 2.04 Å, where In had 6 F at 2.03 to 2.11 Å. At a charge of +1, it has 4 F at 1.80 to 1.95 Å, where In had 6 F at 2.03 to 2.11 Å (of which 2 F are now 2.50 to 2.53 Å away), and lies 0.6 Å off the site, and one F atom has moved 1.2 Å off its site, and two F have formed a bond of 1.45 Å.", "At a charge of +1, DD-RSH-CAM leaves a force of 3.9 eV/Å, net of any in the perfect cell, on an atom, so that state might gain up to some tenths of an eV by relaxing. With self-interaction taken out, the study in r²SCAN traps a hole 3.40 eV from the valence-band top, at a charge of 0. Methods can differ by half an eV or more on such a carrier, even on one structure.", "No starting structure put a second hole into the first one's distortion, so a state with two may lie lower than any here, which would deepen its level or add one.", "In the study in r²SCAN, the last hole at a charge of +1 is bound hardly more deeply, if at all, than one that traps itself in the perfect crystal, which gains 1.83 eV with its self-interaction avoided. So it may belong or pass to the host, and that charge may not be stable. In our tests on seven alkali halides, DD-RSH-CAM's gap was within 0.45 eV of the measured one in five, and 0.8 and 1.3 eV too wide in the two fluorides. So this gap may be too wide, and levels may lie nearer one edge or both than is given.", "Another form of this crystal is 1 meV per atom lower, so this one may be unstable to a distortion that this supercell can't hold."]}, "run_times": {"this_property": ["Our DFT code, r²SCAN DFPT permittivity and Born charges with their ground state (14 atoms, 48 k-points, further k-points of its own for the field's response): 9 s on 16 vCPUs (AMD EPYC).", "Our DFT code, RPA@r²SCAN dielectric matrix at one q-point with its ground state (14 atoms, 3 k-points, 942 empty bands, 150 eV screening cutoff): 13 s on 16 vCPUs (Intel Xeon).", "Our DFT code, DD-RSH-CAM single point (14 atoms, 30 k-points): 66 s on 16 vCPUs (Intel Xeon).", "Our DFT code, DD-RSH-CAM's screened stand-in single point with band energies (14 atoms, 30 k-points, bands at 2 k-points): 1.9 min on 16 vCPUs (Intel Xeon).", "Our DFT code, r²SCAN single point (14 atoms, 48 k-points): 11 s on 4 vCPUs (Intel Xeon).", "Our DFT code, HSE06 single point with band energies (14 atoms, 30 k-points, bands at 2 k-points): 34 s on 16 vCPUs (AMD EPYC).", "Our DFT code, r²SCAN single point with band energies (14 atoms, 98 k-points, bands at 4 k-points): 17 s on 4 vCPUs (Intel Xeon).", "Our DFT code, r²SCAN DFPT Γ-point phonons, permittivity and Born charges with their ground state (14 atoms, 48 k-points, further k-points of its own for the field's response): 26 s on 16 vCPUs (AMD EPYC).", "pydefect, finite-size charge corrections, 20 runs: 2 s each on 4 vCPUs (Intel Xeon), summing to 40 s.", "Its runs, timed or not, include those on the perfect crystal, and the semilocal search for the defect's structures."]}}